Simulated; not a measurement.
{"property": "core-level binding energies and their shifts (XPS)", "surface": "bare Cu(100)", "species": "Hhfac (hexafluoroacetylacetone (enol)), adsorbed whole. 3 of its C are each bonded to 1 Cu of the surface; 2 of its O are each bonded to 1 Cu of the surface.", "structure_from": "r²SCAN+rVV10 in our DFT code relaxed it, after a search with a learned potential. It's the lowest structure found in which the adsorbate stays whole, and its reactions, which may lead lower, weren't searched for. In that functional it lies at -1.60 eV from the clean slab and the free adsorbate.", "slab": "The slab was cut from the bulk crystal, with 4 atomic layers. The lowest 2 are held at the bulk's places. Here its cell has 64 Cu, 2 O, 5 C, 6 F and 2 H in all, on 1.01 nm², which makes 0.99 of the added species per nm².", "definition": "A binding energy is the energy that takes one electron out of that atom's core shell, with the other electrons relaxed and the nuclei held, as in the main line of an X-ray photoelectron spectrum (XPS). It counts from the Fermi level. For a shift from a gas, the clean face's work function is added. A shift is this line less the other, so that a positive one is a higher binding energy. Its initial-state part is the change in the depth of the shell's Kohn–Sham level without a hole, and its final-state part is the rest, which is negative where the hole is better screened. Satellites, multiplets and vibrations are left out.", "method": "Plane-wave PAW DFT in VASP 6.6.1, in r²SCAN, RPBE and PBEsol, all on that one structure, with a cutoff of 450 eV, real-space projectors, Gaussian smearing of 0.15 eV, a shifted 4×4 mesh, and the Coulomb kernel cut off across the vacuum. The PAW files are Cu, O, C, F and H. Each energy is the difference of two self-consistent total energies, with and without the hole (ΔSCF). The hole is spherical and has no spin, and the rest of the core is frozen. The runs have no spin. The electron goes to the Fermi level. Our own classical correction, for a charge and its mirror image with the calculated dipole, takes out the repulsion of the hole's periodic images. Charges are Bader's, from critic2, and count the hole's own. They're only a rough guide to a shift, since a hole makes its atom's basin swell, and the border between two atoms of one element moves easily. So a species' gain of Bader electrons overstates what the hole draws from the slab, most of all where its atom is bonded to the surface. A bond here is a distance within about 0.4 Å of the sum of two covalent radii.", "scale": "The calculation gives only differences, so each functional is made to match one measured line of each element, which no shift depends on: O 1s at 539.9 eV in H2O gas (as given by Ozaki et al., 2016); C 1s at 290.84 eV in CH4 gas (as given by Wang and Chong, 2025); F 1s at 694.31 eV in HF gas (as given by Beach, 1985); Cu 2p3/2 at 932.7 eV from the Fermi level in copper (as given by the X-Ray Data Booklet).", "known_errors": "Our lab check was on faces of metals, clean and with atoms or small molecules. r²SCAN missed 19 measured shifts of the substrate's own top atoms by 0.07 eV on average, or 20% of their mean size (RPBE by 0.06 eV and PBEsol by 0.06 eV), and by 0.1 at most, and had the right sign in 15 of the 15 of 0.2 eV or more. It missed 34 binding energies by 0.20 eV on average, or 0.05% (RPBE by 0.26 eV and PBEsol by 0.27 eV), and by 0.7 at most. In a change of those from one species or surface to another it missed by 0.29 eV, or 23% of the changes' mean size. That met our own marks. It had no case like this one, with such a species on this sort of substrate, so these values' errors may be larger. On the molecules by which we chose the PAW files, r²SCAN's shifts differed on average from those of all-electron PySCF, whose whole core relaxes, by 0.03 eV for O (2%; 8 molecules; 0.05 eV in the final-state part alone), 0.05 eV for C (1%; 10 molecules; 0.03 eV in the final-state part alone), 0.03 eV for F (3%; 8 molecules; 0.01 eV in the final-state part alone) and 0.09 eV for Cu (16%; 3 molecules; 0.10 eV in the final-state part alone). In tests on Al, Cu or Ru, a line moved by 0.02 eV on average and 0.07 at most with the holes twice as far apart, at the same coverage (6 holes, in PBEsol); by 0.01 eV on average and 0.02 at most with a finer k-mesh (6 holes, in PBEsol); by 0.04 eV on average and 0.14 at most with a cutoff of 600 eV and exact projectors (6 holes, in r²SCAN). At the top of a tall species the holes' distance moved one by 0.11 eV. No thicker slab of a metal was tested. No shift of a surface species from a free molecule was checked against measurements, and such a one also has the error of the face's vacuum level. The lines are for this coverage, and include the field of the species in the other cells. In three PBEsol tests outside metals, a quarter of the coverage moved a line by 0.14 to 0.37 eV, or 14 to 27% of the species' change to the vacuum level. A line also depends on its structure: bonds 0.02 Å shorter moved one molecule's Hf 4f by 0.22 eV.", "substrate": {"about": "Its own lines are of a hole in a supercell of 64 atoms of the bulk crystal, at the slab's calculated lattice. The scales' crystals have lattices of their own, so even a pure metal's line can differ a little from the one that sets its scale.", "binding_energy_eV": {"Cu 2p3/2": {"r²SCAN": 932.8, "RPBE": 932.81, "PBEsol": 932.81}}, "clean_face's_work_function_eV": {"r²SCAN": 4.59, "RPBE": 4.37, "PBEsol": 4.68}, "work_function_with_the_species_in_r²SCAN_eV": 5.03}, "lines": [{"line": "O 1s", "atom": "O1", "which_is": "O in Hhfac, bonded to C, and to Cu of the surface", "atoms_like_it_with_itself": 1, "bond_lengths_ang": {"C": [1.32], "surface Cu": [1.98]}, "hydrogen_bonds": ["accepted from O, 1.73 Å from the H"], "height_over_the_clean_face's_outermost_heavy_atom_ang": 2.0, "binding_energy_eV": {"r²SCAN": 530.72, "RPBE": 530.7, "PBEsol": 530.84}, "shifts": [{"from": "free Hhfac's O bonded to C", "eV": {"r²SCAN": -3.6, "RPBE": -3.62, "PBEsol": -3.43}, "initial-state_part_in_r²SCAN_eV": -0.85, "final-state_part_in_r²SCAN_eV": -2.75}], "in_r²SCAN": {"bader_charge_without_and_with_the_hole_e": [-1.18, -0.74], "species'_gain_of_bader_electrons_with_the_hole": 0.64, "correction_for_the_hole's_images_already_included_eV": -0.02}}, {"line": "C 1s", "atom": "C2", "which_is": "C in Hhfac, bonded to O and 2 C, and to Cu of the surface", "atoms_like_it_with_itself": 1, "bond_lengths_ang": {"O": [1.44], "C": [1.47, 1.51], "surface Cu": [2.0]}, "height_over_the_clean_face's_outermost_heavy_atom_ang": 1.9, "binding_energy_eV": {"r²SCAN": 285.41, "RPBE": 285.42, "PBEsol": 285.55}, "shifts": [{"from": "free Hhfac's C bonded to O and 2 C (the one at 294.33 eV in r²SCAN, 1.31, 1.36 and 1.52 Å from its heavy neighbours)", "eV": {"r²SCAN": -4.33, "RPBE": -4.21, "PBEsol": -4.04}, "initial-state_part_in_r²SCAN_eV": -1.35, "final-state_part_in_r²SCAN_eV": -2.98}], "in_r²SCAN": {"bader_charge_without_and_with_the_hole_e": [0.35, -0.53], "species'_gain_of_bader_electrons_with_the_hole": 0.74, "correction_for_the_hole's_images_already_included_eV": -0.02}}, {"line": "C 1s", "atom": "C3", "which_is": "C in Hhfac, bonded to O and 2 C, and to Cu of the surface", "atoms_like_it_with_itself": 1, "bond_lengths_ang": {"O": [1.32], "C": [1.39, 1.52], "surface Cu": [2.28]}, "height_over_the_clean_face's_outermost_heavy_atom_ang": 2.2, "binding_energy_eV": {"r²SCAN": 285.73, "RPBE": 285.65, "PBEsol": 285.77}, "shifts": [{"from": "free Hhfac's C bonded to O and 2 C (the one at 294.47 eV in r²SCAN, 1.23, 1.43 and 1.54 Å from its heavy neighbours)", "eV": {"r²SCAN": -4.15, "RPBE": -4.08, "PBEsol": -3.91}, "initial-state_part_in_r²SCAN_eV": -0.91, "final-state_part_in_r²SCAN_eV": -3.24}], "in_r²SCAN": {"bader_charge_without_and_with_the_hole_e": [0.67, -0.51], "species'_gain_of_bader_electrons_with_the_hole": 0.78, "correction_for_the_hole's_images_already_included_eV": -0.01}}, {"line": "F 1s", "atom": "F4", "which_is": "F in Hhfac, bonded to C", "atoms_like_it_with_itself": 6, "bond_lengths_ang": {"C": [1.35]}, "height_over_the_clean_face's_outermost_heavy_atom_ang": 2.6, "binding_energy_eV": {"r²SCAN": 687.27, "RPBE": 687.19, "PBEsol": 687.17}, "shifts": [{"from": "free Hhfac's F bonded to C (the mean of 6 such atoms, at 694.49 eV in r²SCAN, which lie from 694.41 to 694.63)", "eV": {"r²SCAN": -2.63, "RPBE": -2.7, "PBEsol": -2.6}, "initial-state_part_in_r²SCAN_eV": -0.46, "final-state_part_in_r²SCAN_eV": -2.17}], "in_r²SCAN": {"bader_charge_without_and_with_the_hole_e": [-0.68, 0.03], "species'_gain_of_bader_electrons_with_the_hole": 0.46, "range_of_the_like_atoms'_initial-state_shifts_from_this_one_eV": [-0.23, 0.24], "correction_for_the_hole's_images_already_included_eV": -0.08}}, {"line": "O 1s", "atom": "O5", "which_is": "O in Hhfac, bonded to H and C, and to Cu of the surface", "atoms_like_it_with_itself": 1, "bond_lengths_ang": {"H": [0.99], "C": [1.44], "surface Cu": [2.08]}, "hydrogen_bonds": ["donated to O, 1.73 Å from the H"], "height_over_the_clean_face's_outermost_heavy_atom_ang": 2.0, "binding_energy_eV": {"r²SCAN": 532.45, "RPBE": 532.44, "PBEsol": 532.49}, "shifts": [{"from": "free Hhfac's O bonded to H and C", "eV": {"r²SCAN": -3.39, "RPBE": -3.4, "PBEsol": -3.22}, "initial-state_part_in_r²SCAN_eV": -0.75, "final-state_part_in_r²SCAN_eV": -2.64}], "in_r²SCAN": {"bader_charge_without_and_with_the_hole_e": [-1.17, -0.79], "species'_gain_of_bader_electrons_with_the_hole": 0.6, "correction_for_the_hole's_images_already_included_eV": -0.02}}, {"line": "C 1s", "atom": "C6", "which_is": "C in Hhfac, bonded to H and 2 C, and to Cu of the surface", "atoms_like_it_with_itself": 1, "bond_lengths_ang": {"H": [1.08], "C": [1.39, 1.47], "surface Cu": [2.24]}, "height_over_the_clean_face's_outermost_heavy_atom_ang": 2.2, "binding_energy_eV": {"r²SCAN": 284.34, "RPBE": 284.32, "PBEsol": 284.41}, "shifts": [{"from": "free Hhfac's C bonded to H and 2 C", "eV": {"r²SCAN": -2.86, "RPBE": -2.88, "PBEsol": -2.72}, "initial-state_part_in_r²SCAN_eV": 0.04, "final-state_part_in_r²SCAN_eV": -2.9}], "in_r²SCAN": {"bader_charge_without_and_with_the_hole_e": [-0.13, -1.23], "species'_gain_of_bader_electrons_with_the_hole": 0.73, "correction_for_the_hole's_images_already_included_eV": -0.02}}, {"line": "C 1s", "atom": "C7", "which_is": "C in Hhfac, bonded to 3 F and C", "atoms_like_it_with_itself": 2, "bond_lengths_ang": {"F": [1.35, 1.35, 1.35], "C": [1.51]}, "height_over_the_clean_face's_outermost_heavy_atom_ang": 2.9, "binding_energy_eV": {"r²SCAN": 291.42, "RPBE": 291.17, "PBEsol": 291.19}, "shifts": [{"from": "free Hhfac's C bonded to 3 F and C (the one at 299.11 eV in r²SCAN, 1.34, 1.34, 1.34 and 1.52 Å from its heavy neighbours)", "eV": {"r²SCAN": -3.1, "RPBE": -3.14, "PBEsol": -3.02}, "initial-state_part_in_r²SCAN_eV": -0.74, "final-state_part_in_r²SCAN_eV": -2.36}], "in_r²SCAN": {"bader_charge_without_and_with_the_hole_e": [1.81, 0.8], "species'_gain_of_bader_electrons_with_the_hole": 0.61, "range_of_the_like_atoms'_initial-state_shifts_from_this_one_eV": [0.0, 0.21], "correction_for_the_hole's_images_already_included_eV": -0.07}}, {"line": "Cu 2p3/2", "atom": "Cu8", "which_is": "surface Cu bonded to 8 Cu, and to 2 C of the species", "atoms_like_it_with_itself": 1, "bond_lengths_ang": {"Cu": "2.48 to 2.69", "species C": [2.24, 2.28]}, "height_over_the_clean_face's_outermost_heavy_atom_ang": 0.2, "binding_energy_eV": {"r²SCAN": 932.72, "RPBE": 932.7, "PBEsol": 932.7}, "shifts": [{"from": "the substrate's own line", "eV": {"r²SCAN": -0.09, "RPBE": -0.11, "PBEsol": -0.11}, "initial-state_part_in_r²SCAN_eV": -0.23, "final-state_part_in_r²SCAN_eV": 0.14}], "in_r²SCAN": {"bader_charge_without_and_with_the_hole_e": [0.14, 0.62], "correction_for_the_hole's_images_already_included_eV": 0.0}}, {"line": "Cu 2p3/2", "atom": "Cu9", "which_is": "surface Cu bonded to 8 Cu, and to C of the species", "atoms_like_it_with_itself": 1, "bond_lengths_ang": {"Cu": "2.48 to 2.62", "species C": [2.0]}, "height_over_the_clean_face's_outermost_heavy_atom_ang": 0.1, "binding_energy_eV": {"r²SCAN": 932.76, "RPBE": 932.78, "PBEsol": 932.78}, "shifts": [{"from": "the substrate's own line", "eV": {"r²SCAN": -0.04, "RPBE": -0.03, "PBEsol": -0.03}, "initial-state_part_in_r²SCAN_eV": 0.11, "final-state_part_in_r²SCAN_eV": -0.15}], "in_r²SCAN": {"bader_charge_without_and_with_the_hole_e": [0.11, 0.6], "correction_for_the_hole's_images_already_included_eV": 0.0}}, {"line": "Cu 2p3/2", "atom": "Cu10", "which_is": "surface Cu bonded to 8 Cu, and to O of the species", "atoms_like_it_with_itself": 2, "bond_lengths_ang": {"Cu": "2.47 to 2.64", "species O": [2.08]}, "height_over_the_clean_face's_outermost_heavy_atom_ang": 0.1, "binding_energy_eV": {"r²SCAN": 932.33, "RPBE": 932.33, "PBEsol": 932.34}, "shifts": [{"from": "the substrate's own line", "eV": {"r²SCAN": -0.47, "RPBE": -0.48, "PBEsol": -0.47}, "initial-state_part_in_r²SCAN_eV": -0.62, "final-state_part_in_r²SCAN_eV": 0.15}], "in_r²SCAN": {"bader_charge_without_and_with_the_hole_e": [0.19, 0.68], "range_of_the_like_atoms'_initial-state_shifts_from_this_one_eV": [0.0, 0.09], "correction_for_the_hole's_images_already_included_eV": 0.0}}], "agreement_of_the_functionals": {"shifts_whose_sign_they_agree_on": 8, "shifts_whose_sign_they_disagree_on": 0, "other_shifts_within_0.1_eV_of_zero_in_one_or_more": 2, "their_mean_span": "0.13 eV, or 5% of the shifts' mean size"}, "clean_face's_top_atoms'_binding_energies_in_r²SCAN_eV": ["Cu bonded to 8 Cu, 0.0 Å deep: 932.43", "Cu bonded to 12 Cu, 1.7 Å deep: 932.76"], "structure": {"about": "In Å, with z along the outward normal. The atoms with lines are numbered, and the rest of the species and the slab's nearest atoms follow.", "cell_ang": [[10.07, 0.0, 0.0], [0.0, 10.07, 0.0], [0.0, 0.0, 20.0]], "atoms": ["O1 0.00 0.00 0.00", "C2 2.49 -1.60 -0.06", "C3 0.00 -1.30 0.23", "F4 4.76 -1.82 0.60", "O5 2.61 -0.17 0.04", "C6 1.14 -2.11 0.19", "C7 3.50 -2.20 0.89", "Cu8 0.20 -2.21 -1.85", "Cu9 2.80 -2.18 -1.95", "Cu10 2.82 0.43 -1.94", "F 3.47 -3.55 0.86", "F 3.28 -1.83 2.17", "C -1.22 -1.81 0.97", "F -1.28 -3.15 1.04", "F -1.22 -1.34 2.23", "F -2.38 -1.39 0.41", "H 1.05 -3.12 0.55", "H 1.70 0.17 0.26", "Cu 0.18 0.48 -1.91", "Cu 4.00 1.64 -3.75", "Cu 4.00 -3.38 -3.76", "Cu 5.28 -2.12 -2.03", "Cu 0.24 -4.68 -2.04", "Cu 5.31 0.41 -2.05", "Cu 2.75 2.93 -2.03", "Cu 2.76 -4.68 -2.04", "Cu 1.49 -3.36 -3.74", "Cu 1.49 1.61 -3.72", "Cu 3.99 -0.87 -3.75", "Cu -1.00 -3.37 -3.73", "Cu -2.31 -2.14 -2.04", "Cu 1.48 -0.87 -3.69", "Cu -0.99 -0.87 -3.71", "Cu 7.76 0.42 -2.04", "Cu -2.27 -4.65 -2.02", "Cu 5.27 2.91 -2.02", "Cu 5.28 -4.65 -2.03", "Cu 2.76 -2.13 -5.54", "Cu 0.24 -7.12 -2.03"]}, "run_times": ["the ground state of a slab in VASP, in PBEsol and then RPBE and then r²SCAN (79 atoms): 1,246 s on 16 vCPUs (AMD EPYC).", "a core hole of a slab in VASP, in PBEsol and then RPBE and then r²SCAN, 10 runs (79 atoms): 1,702 to 3,319 s each on 16 vCPUs (AMD EPYC, Intel Xeon)."]}